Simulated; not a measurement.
{"formula": "Sr5Sb2OS", "space_group": "P4/mmm", "property": "lattice thermal conductivity", "of": {"temperature_K": 300}, "method": {"name": "harmonic phonons by finite displacements in r²SCAN+rVV10", "program": "Our DFT code for the forces and phonopy 4.13 for the interpolation, with our own scripts for the force constants and sums", "known_error": "In our tests of r²SCAN, 11 of 136 crystals with a measured structure had an imaginary mode, and in 7 crystals whose lowest mode was at 20i to 73i cm⁻¹, VASP's lay within 9 cm⁻¹ of it."}, "notes": ["The values leave out spin–orbit coupling.", "The remaining notes are on the crystal's structure and ground state.", "The gap in r²SCAN+rVV10 is typically 20 to 30% too narrow, by our tests.", "With spin–orbit coupling a gap in r²SCAN+rVV10 is usually too narrow, so it needn't be nearer the real one than the gap without."], "caution": "Some of these results are doubtful; see the notes after them.", "structure": {"cell": {"a": 4.852, "c": 11.596}, "sites": [["Sr", "1a", 0, 0, 0], ["Sr", "2e", 0, 0.5, 0.5], ["Sr", "2h", 0.5, 0.5, 0.2475], ["Sb", "2g", 0, 0, 0.2911], ["O", "1d", 0.5, 0.5, 0.5], ["S", "1c", 0.5, 0.5, 0]], "relaxed_in": "r²SCAN+rVV10", "starting_structure": "a calculated one from the Alexandria database"}, "values": {"conductivity_W_per_m_K": null}, "ground_state": {"method": "r²SCAN+rVV10", "program": "our DFT code", "energy_above_hull_meV_per_atom": 70, "magnetic_order": "none"}, "notes_on_the_results": {"notes": ["No conductivity was calculated, since the Boltzmann equation needs every phonon to be real.", "There are imaginary modes at 8 of the 8 wavevectors that were calculated. The lowest calculated mode is 56i cm⁻¹ at A. It has 68% of its kinetic energy on Sr and 31% on S, and moves the atoms mostly perpendicular to c. S moves furthest. So the crystal would distort at 0 K, unless zero-point motion prevents it. Heat can make such a structure stable, which harmonic phonons can't show."]}, "run_times": {"this_property": ["Our DFT code, r²SCAN+rVV10 single point (9 atoms, 128 k-points): 22 s on 4 vCPUs (Intel Xeon).", "Our DFT code, r²SCAN+rVV10 single point, 43 runs: from 7 s (9 atoms, 128 k-points) to 68 s (36 atoms, 32 k-points) on 16 vCPUs, summing to 23 min.", "Our DFT code, r²SCAN DFPT permittivity and Born charges with their ground state (9 atoms, 100 k-points, further k-points of its own for the field's response): 38 s on 16 vCPUs (Intel Xeon).", "phonopy, phonon spectrum and thermal properties from given force constants (9 atoms): 2 s on 4 vCPUs (Intel Xeon).", "phonopy, phonon density of states from given force constants (9 atoms): 2 s on 4 vCPUs (Intel Xeon).", "Together these used 6.2 vCPU-hours."]}}